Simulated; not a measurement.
{"formula": "Sr4TiRuO8", "space_group": "Cmmm", "property": "magnetic ground state among collinear orders", "method": {"name": "r²SCAN", "program": "dft", "known_error": "On insulators without a U in our tests, it told rightly whether a magnet has a net moment or is an antiferromagnet in 124 of 135, missed measured ordered moments by 0.4 μB on average, and gave an order to 9 of 22 that really have none. Its competing phases and elements may have used one too. Put on one zero, their energies agreed within 0.13 meV per atom in nine of ten, but about one magnetic run in fifty ended in another state."}, "notes": ["The moments are spins alone, and a site's is that within a sphere whose radius is about 0.4 of its atom's shortest bond. That holds only a third to three quarters of a 4d or 5d ion's spin.", "A label such as O2 counts that element's sites, in the structure's order."], "caution": "Some of these results are doubtful; see the notes after them.", "values": {"magnetic_order": "antiferromagnetic", "kind_of_order_is_decided_in_this_method": true, "net_moment_μB_per_formula_unit": 0.0, "site_moments_μB": {"Ru": [1.09, -1.09], "O2": [0.13, -0.13], "O3": [0.03, -0.03]}, "list_of_orders": [{"order": "the ground state's order (spins opposed in none of the Ru–Ru pairs at 5.56 Å and all at 6.82 Å)", "energy_meV_per_magnetic_atom": -1.8}, {"order": "spins opposed in half of the Ru–Ru pairs at 5.56 Å and all at 6.82 Å", "energy_meV_per_magnetic_atom": -1.2}, {"order": "spins opposed in all of the Ru–Ru pairs at 5.56 Å and half at 6.82 Å", "energy_meV_per_magnetic_atom": -1.0}, {"order": "spins opposed in half of the Ru–Ru pairs at 5.56 Å and half at 6.82 Å", "energy_meV_per_magnetic_atom": -0.4}, {"order": "parallel spins", "energy_meV_per_magnetic_atom": 0}]}, "structure": {"cell": {"a": 5.558, "b": 12.453, "c": 5.553}, "sites": [["Sr", "4i", 0, 0.3568, 0], ["Sr", "4j", 0, 0.1423, 0.5], ["Ti", "2a", 0, 0, 0], ["Ru", "2c", 0.5, 0, 0.5], ["O", "4i", 0, 0.1596, 0], ["O", "4j", 0, 0.3414, 0.5], ["O", "8o", 0.2461, 0, 0.2472]], "relaxed_in": "r²SCAN", "starting_structure": "a calculated one, made by putting other elements into a structure from the Materials Project or the Crystallography Open Database and relaxing it with the learned potential PET-OMat"}, "ground_state": {"method": "r²SCAN", "program": "dft", "energy_above_hull_meV_per_atom": 0}, "notes_on_the_results": {"notes": ["By their coarse meshes of k-points, the list's energies can be several meV off.", "Spins are parallel out to 5.56 Å, and opposed in all of the Ru–Ru pairs at 6.82 Å and in none at 7.86 Å. The spins form alternating (010) layers, 6.2 Å apart.", "This is the lowest state found from seven collinear starts. The list's distances and energies, per Ru, are from rougher runs with fewer k-points, on the structure relaxed from parallel spins. With the full k-points, and relaxed only where that promised a gain, this state lies 2.0 meV per Ru below parallel spins. Relaxing this order promised next to no gain, so its structure is the one to which the parallel start relaxed. The list leaves out further states, from −0.1 up.", "Without a U, the gap in r²SCAN of a compound with moments on an open d shell can be several times too narrow.", "The ground state leaves out spin–orbit coupling, which is strong on Ru, and can change or remove the moments, and with them the order and any gap."]}}